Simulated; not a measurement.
{"formula": "WRu3", "space_group": "Imm2", "property": "Bader charges", "method": {"name": "r²SCAN, with Bader's analysis of the density", "program": "our DFT code", "known_error": "In our tests on over 100 crystals, our DFT code's and VASP's mean charges of an element differed by 0.01 e in the median, and by about 0.3 e at most, in perchlorates, where our DFT code's match a calculation with all the electrons."}, "notes": ["A Bader charge is not an oxidation state: in a salt it's usually smaller, and in an alloy it also counts how the atoms share the space.", "Our own script averages the atoms' charges, and gives any maximum of the density on a bond between two like atoms of a non-metal or metalloid to those atoms.", "Electrons between the atoms, as in an electride, count as an atom's unless the density has a maximum there.", "The values leave out spin–orbit coupling."], "caution": "The crystal's structure or ground state is in some doubt; see the notes after the results.", "structure": {"cell": {"a": 2.745, "b": 8.67, "c": 4.731}, "sites": [["W", "2a", 0, 0, 0], ["Ru", "2b", 0, 0.5, 0.0052], ["Ru", "4d", 0, 0.2491, 0.6708]], "relaxed_in": "r²SCAN", "starting_structure": "a calculated one from the Alexandria database"}, "values": {"mean_charges_e": {"W": 0.74, "Ru": -0.25}, "mean_basin_volumes_Å3": {"W": 13.5, "Ru": 14.3}}, "ground_state": {"method": "r²SCAN", "program": "our DFT code", "energy_above_hull_meV_per_atom": 40, "magnetic_order": "none"}, "notes_on_the_results": {"notes": ["The remaining notes are on the crystal's structure and ground state.", "The crystal lies 40 meV per atom above another structure of this formula, one from the Materials Project in space group P6_3/mmc."]}, "run_times": {"this_property": ["Our DFT code, r²SCAN single point with Bader charges (4 atoms, 3,888 k-points): 34 s on 4 vCPUs (AMD EPYC)."]}}